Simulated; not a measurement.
{"formula": "Ta2O5", "space_group": "C2/c", "property": "a dopant's or impurity's charge states, levels and formation energy", "of": {"defect": "interstitial Pd"}, "series": ["Guests between the atoms in Ta2O5 (C2/c)", "Pd between the atoms in different crystals"], "results": {"r²SCAN": {"method": {"name": "r²SCAN supercell at one k-point, searched from several starting structures in PBEsol, corrected for its size, and set against HSE06's band edges, with the energies of the states that are stable or nearly so from a larger supercell of 168 atoms", "program": "VASP 6.6.1 for the supercells and the alignment of the band edges, and our DFT code for the host's permittivities, gap in HSE06 and competing phases, with our own scripts for the search, the relaxations and the size correction", "known_error": "As it's run here, against 10 measured levels of interstitials (all in Si or Ge), this method was 0.08 eV off on average, or 7% of the gap (18% at worst), where guessing mid-gap is 27% off. Any that it didn't find in the gap (2) count as at its edge. That passed our mark. As it's run here, against 33 measured levels of 4d and 5d metals on a site (21 in Si or Ge), this method was 0.18 eV off on average, or 14% of the gap (35% at worst), and mostly too high, where guessing mid-gap is 26% off. Any that it didn't find in the gap (5) count as at its edge. That passed our mark. The tests of the method as it's run here weren't blind: the calculation, and our rules for which values count, were refined after results on those cases had been seen, though nothing was fitted to them. Formation energies were checked only for 8 interstitial 3d metals in Si, and were 0.43 eV (16%) from measured ones on average, and mostly too low.", "formation_energies": "They are VASP's, all lowered by 0.11 eV, which is our DFT code's difference from it on single points at a charge of +2, each with its own elements. That is because VASP's PAW files here are lighter."}, "values": {"host_band_gap_in_HSE06_eV": 4.74, "stable_charges": [4, 3, 2, 1, 0], "further_charges_may_be_stable": true, "transition_levels": [{"charges": "+4/+3", "above_valence_band_eV": 1.89, "below_conduction_band_eV": 2.85}, {"charges": "+3/+2", "above_valence_band_eV": 2.14, "below_conduction_band_eV": 2.6}, {"charges": "+2/+1", "above_valence_band_eV": 2.67, "below_conduction_band_eV": 2.08}, {"charges": "+1/0", "above_valence_band_eV": 2.84, "below_conduction_band_eV": 1.9}], "formation_energy_with_fermi_level_at_valence_band_top_eV": {"+4": -6.78, "+3": -4.89, "+2": -2.76, "+1": -0.09, "0": 2.75}, "formation_energy_with_fermi_level_in_mid_gap_eV": 1.98, "growth_for_these_energies": {"favours_the_defect": "most", "chemical_potentials_from_elements_at_0_K_eV": {"Pd": 0.0}, "in_equilibrium_with": ["elemental Pd"]}, "unpaired_electrons": {"+4": 0, "+3": 1, "+2": null, "+1": 1, "0": 0}, "capture_of_a_carrier": {"charge_before": 3, "captures": "electron", "zero_phonon_line_eV": 2.6, "relaxation_energy_eV": 1.11, "mean_phonon_energy_meV": 67, "huang_rhys_factor": 16.6, "classical_barrier_to_nonradiative_capture_eV": 0.5, "emission_peak_if_radiative_eV": 1.49, "emission_width_at_300_K_eV": 0.69}}, "bader_charges": {"method": "Bader's partition of r²SCAN's density in our DFT code, on VASP's structures and spins, in units of e. They are usually much smaller than formal charges.", "by_the_cell's_charge": {"+4": {"guest": 1.5, "nearest_neighbours": [{"element": "O", "count": 6, "mean_charge": -1.1, "in_the_perfect_crystal": -1.19}]}, "+3": {"guest": 1.26, "nearest_neighbours": [{"element": "O", "count": 6, "mean_charge": -1.15, "in_the_perfect_crystal": -1.19}]}, "+2": {"guest": 1.02, "nearest_neighbours": [{"element": "O", "count": 6, "mean_charge": -1.18, "in_the_perfect_crystal": -1.19}]}, "+1": {"guest": 0.67, "nearest_neighbours": [{"element": "O", "count": 5, "mean_charge": -1.17, "in_the_perfect_crystal": -1.17}]}, "0": {"guest": 0.27, "nearest_neighbours": [{"element": "O", "count": 3, "mean_charge": -1.16, "in_the_perfect_crystal": -1.16}]}}}, "second_code": {"method": "Our DFT code repeated the stable states in r²SCAN as single points on VASP's structures and spins, with its own PAW files and its own energies of the elements. It then searched each for a lower electronic state, with the spin free and the atoms held. The structures, the band edges, any change in a larger supercell and any hydrogen-like estimate are taken from the first calculation, so those aren't checked.", "levels_above_valence_band": {"(+4/+3)": {"VASP_eV": 1.89, "dft_eV": 1.91, "difference_as_percent_of_the_gap": 0.4}, "(+3/+2)": {"VASP_eV": 2.14, "dft_eV": 2.13, "difference_as_percent_of_the_gap": -0.2}, "(+2/+1)": {"VASP_eV": 2.67, "dft_eV": 2.68, "difference_as_percent_of_the_gap": 0.3}, "(+1/0)": {"VASP_eV": 2.84, "dft_eV": 2.87, "difference_as_percent_of_the_gap": 0.6}}, "formation_energy_from_the_elements_in_mid_gap": {"VASP_eV": 2.09, "dft_eV": 1.98, "difference_as_percent": -5.1}, "search_by_charge": {"+4": "It found no state more than 0.05 eV lower.", "+3": "It found no state more than 0.05 eV lower.", "+2": "It found no state more than 0.05 eV lower.", "+1": "It found no state more than 0.05 eV lower.", "0": "It found no state more than 0.05 eV lower."}}, "g0w0": {"method": "Our DFT code ran G₀W₀ from r²SCAN, without spin–orbit coupling, on the host's own cell, with a k-mesh of 3×3×3, and on the defect's closed shells, with the supercell's 70 sites and one k-point. A closed shell's quasiparticle gives the level with the atoms held, and our own code corrects that for the cell's size, taking its charge as a point. VASP's energy of the relaxation that follows is added where an electron leaves, and subtracted where one arrives. A level that takes several electrons at once is the mean of its steps. These levels weren't converged in the cell's size or checked against measurements, and a d or f level can depend strongly on the functional from which G₀W₀ starts.", "host's_gap_eV": 4.9, "levels": {"(+4/+3)": {"r²SCAN's_level_as_percent_of_HSE06's_gap": 40, "G₀W₀'s_level_above_its_valence_band_eV": 1.73, "as_percent_of_its_gap": 35, "steps": [{"from_charge": 4, "to_charge": 3, "G₀W₀'s_level_with_the_atoms_held_eV": 3.01, "r²SCAN's_relaxation_energy_eV": 1.15, "change_in_a_larger_supercell_eV": -0.14}]}, "(+1/0)": {"r²SCAN's_level_as_percent_of_HSE06's_gap": 60, "G₀W₀'s_level_above_its_valence_band_eV": 2.85, "as_percent_of_its_gap": 58, "steps": [{"from_charge": 0, "to_charge": 1, "G₀W₀'s_level_with_the_atoms_held_eV": 1.78, "r²SCAN's_relaxation_energy_eV": 1.04, "change_in_a_larger_supercell_eV": 0.03}]}}}}, "HSE06": {"method": {"name": "HSE06 supercell at one k-point, with the atoms relaxed from where r²SCAN left them after a search in PBEsol, and corrected for its size, with r²SCAN's changes of energy in a larger supercell of 168 atoms", "program": "Our DFT code, after the semilocal runs in VASP 6.6.1, with our own scripts for the search, the relaxations and the size correction", "known_error": "As it's run here, against 9 measured levels of interstitials (all in Si or Ge), this method was 0.13 eV off on average, or 12% of the gap (28% at worst), where guessing mid-gap is 26% off. Any that it didn't find in the gap (2) count as at its edge. That missed our pass mark, since it lacked over a fifth of the levels. It gave no value for 1 more. As it's run here, against 33 measured levels of 4d and 5d metals on a site (21 in Si or Ge), this method was 0.12 eV off on average, or 10% of the gap (32% at worst), and mostly too high, where guessing mid-gap is 26% off. Any that it didn't find in the gap (6) count as at its edge. That passed our mark. The tests of the method as it's run here weren't blind: the calculation, and our rules for which values count, were refined after results on those cases had been seen, though nothing was fitted to them."}, "values": {"host_band_gap_eV": 4.75, "stable_charges": [4, 3, 2, 1, 0], "further_charges_may_be_stable": true, "transition_levels": [{"charges": "+4/+3", "above_valence_band_eV": 1.79, "below_conduction_band_eV": 2.96}, {"charges": "+3/+2", "above_valence_band_eV": 2.04, "below_conduction_band_eV": 2.71}, {"charges": "+2/+1", "above_valence_band_eV": 2.64, "below_conduction_band_eV": 2.11}, {"charges": "+1/0", "above_valence_band_eV": 3.0, "below_conduction_band_eV": 1.75}], "capture_of_a_carrier": {"charge_before": 1, "captures": "hole", "zero_phonon_line_eV": 2.64, "relaxation_energy_eV": 1.42, "mean_phonon_energy_meV": 50, "huang_rhys_factor": 28.2, "classical_barrier_to_nonradiative_capture_eV": 0.26, "emission_peak_if_radiative_eV": 1.22, "emission_width_at_300_K_eV": 0.73}}}, "DD-RSH-CAM": {"method": {"name": "DD-RSH-CAM supercell at one k-point, with the atoms relaxed from where r²SCAN left them after a search in PBEsol, and corrected for its size, with r²SCAN's changes of energy in a larger supercell of 168 atoms", "program": "Our DFT code, after the semilocal runs in VASP 6.6.1, with our own scripts for the search, the relaxations and the size correction", "known_error": "As it's run here, against 9 measured levels of interstitials (all in Si or Ge), this method was 0.23 eV off on average, or 20% of the gap (54% at worst), and mostly too high, where guessing mid-gap is 26% off. Any that it didn't find in the gap (2) count as at its edge. That missed our pass mark, since it lacked over a fifth of the levels. It gave no value for 1 more. As it's run here, against 31 measured levels of 4d and 5d metals on a site (21 in Si or Ge), this method was 0.17 eV off on average, or 13% of the gap (32% at worst), and mostly too high, where guessing mid-gap is 25% off. Any that it didn't find in the gap (6) count as at its edge. That passed our mark. It gave no value for 2 more. The tests of the method as it's run here weren't blind: the calculation, and our rules for which values count, were refined after results on those cases had been seen, though nothing was fitted to them."}, "values": {"host_band_gap_eV": 5.64, "stable_charges": [4, 3, 2, 1, 0], "further_charges_may_be_stable": true, "transition_levels": [{"charges": "+4/+3", "above_valence_band_eV": 2.18, "below_conduction_band_eV": 3.46}, {"charges": "+3/+2", "above_valence_band_eV": 2.34, "below_conduction_band_eV": 3.3}, {"charges": "+2/+1", "above_valence_band_eV": 3.39, "below_conduction_band_eV": 2.26}, {"charges": "+1/0", "above_valence_band_eV": 3.88, "below_conduction_band_eV": 1.76}], "capture_of_a_carrier": {"charge_before": 3, "captures": "electron", "zero_phonon_line_eV": 3.3, "relaxation_energy_eV": 1.48, "mean_phonon_energy_meV": 77, "huang_rhys_factor": 19.4, "classical_barrier_to_nonradiative_capture_eV": 0.56, "emission_peak_if_radiative_eV": 1.82, "emission_width_at_300_K_eV": 0.84}}}}, "agreement": "The functionals r²SCAN, HSE06 and DD-RSH-CAM agree that this defect can turn positive (a donor level), and that it is stable at a charge of +4, +3, +2, +1 and 0. A level counts here however deep it is, and needn't dope the crystal. Further charges may be stable in each. Of the levels that can be compared, (+1/0) differs most: r²SCAN, HSE06 and DD-RSH-CAM put it 60%, 63% and 69% of the way up their gaps, and differ by 9% of the gap. These results aren't independent: the hybrids start from r²SCAN's structures and spins, or from each other's, and try no other charge, and r²SCAN takes HSE06's band edges.", "formation_energy_from_the_elements_in_mid_gap": {"about": "The guest comes from its element at 0 K, and any atom that it replaces returns to its own, so no compound limits their chemical potentials. The Fermi level is in the middle of HSE06's gap, and each method has its own lowest charge there. The elements have r²SCAN's structures and magnetic orders in each method, but for weak moments and moves worth under 0.05 eV, and any change that r²SCAN found in a larger supercell is added in each. Unless it's noted otherwise, the r²SCAN and rev-vdW-DF2 values are VASP's, shifted by our DFT code's difference from it on single points in r²SCAN. The HSE06 value comes from the same code and supercells as its levels, with no dispersion forces. The rev-vdW-DF2 value comes from single points in VASP on r²SCAN's structures and spins, at each charge within 0.5 eV of the lowest in r²SCAN. HSE06's and rev-vdW-DF2's formation energies haven't been checked against measurements. HSE06's value rests on elemental Pd, and a hybrid is poorly suited to a metal with partly filled d bands.", "r²SCAN": {"program": "VASP, shifted towards our DFT code", "charge": 2, "energy_eV": 1.98}, "HSE06": {"program": "our DFT code", "charge": 2, "energy_eV": 1.75, "by_charge_with_fermi_level_at_valence_band_top_eV": {"+4": -6.84, "+3": -5.05, "+2": -3.0, "+1": -0.36, "0": 2.63}}, "rev-vdW-DF2": {"program": "VASP, shifted towards our DFT code", "charge": 2, "energy_eV": 2.3}, "agreement": {"on_the_sign": "they agree", "spread_eV": 0.55, "spread_as_percent_of_the_mean_size": 27}}, "explaining_quantities": {"about": "These are for the first supercell, and the charges that came out stable, except those whose energy is only an estimate. Each functional relaxes from the last one's structure, and stops once it's predicted to gain under 8 meV more (16 in r²SCAN, after its first step), so distances may be a few hundredths of an Å off its own minimum, or still the last one's. One k-point can split bonds that should be equal, by as much as 6% for a soft centre in a narrow gap, and so a splitting of that size doesn't show a real distortion. A guest's move off its site may be false too. Orbitals are Kohn–Sham ones at the supercell's one k-point, which misses the band edges, and count from that functional's own valence-band top with no correction for the cell's charge, so they aren't transition levels. The nearest atoms needn't all be bonded.", "host_band_edges_on_r²SCAN's_structure_with_the_mean_potentials_aligned": {"r²SCAN": {"valence_band_top_eV": 0.0, "conduction_band_bottom_eV": 3.63}, "HSE06": {"valence_band_top_eV": -0.72, "conduction_band_bottom_eV": 4.02}}, "host_static_permittivity_in_r²SCAN_principal_values": [20.1, 29.1, 47.3], "r²SCAN": {"moments_and_shares": "within VASP's atomic spheres", "by_charge": {"+4": {"nearest_atoms_Å": {"O": [1.95, 1.99, 1.99, 1.99, 2.0, 2.03]}, "largest_move_of_a_host_atom_Å": 0.28, "the_cell's_moment_μB": 0, "highest_filled_orbital": {"eV": -0.13, "percent_on_the_guest": 8}, "lowest_empty_orbital": {"eV": 2.18, "percent_on_the_guest": 50}}, "+3": {"nearest_atoms_Å": {"O": [1.99, 2.0, 2.0, 2.05, 2.18, 2.26]}, "largest_move_of_a_host_atom_Å": 0.21, "the_cell's_moment_μB": 1, "moment_on_the_guest_μB": 0.57, "highest_filled_orbital": {"eV": 1.06, "percent_on_the_guest": 48}, "lowest_empty_orbital": {"eV": 2.24, "percent_on_the_guest": 58}}, "+2": {"is_settled": false, "nearest_atoms_Å": {"O": [2.09, 2.12, 2.15, 2.15, 2.22, 2.26]}, "largest_move_of_a_host_atom_Å": 0.18, "the_cell's_moment_μB": 2, "moment_on_the_guest_μB": 1.25, "highest_filled_orbital": {"eV": 1.26, "percent_on_the_guest": 51}, "lowest_empty_orbital": {"eV": 2.66, "percent_on_the_guest": 63}}, "+1": {"nearest_atoms_Å": {"O": [2.03, 2.16, 2.22, 2.27, 2.3]}, "largest_move_of_a_host_atom_Å": 0.31, "the_cell's_moment_μB": 1, "moment_on_the_guest_μB": 0.72, "highest_filled_orbital": {"eV": 1.62, "percent_on_the_guest": 64}, "lowest_empty_orbital": {"eV": 2.98, "percent_on_the_guest": 64}}, "0": {"nearest_atoms_Å": {"O": [1.99, 2.03, 2.34], "Ta": [2.65]}, "largest_move_of_a_host_atom_Å": 0.56, "the_cell's_moment_μB": 0, "highest_filled_orbital": {"eV": 1.7, "percent_on_the_guest": 69}, "lowest_empty_orbital": {"eV": 3.76, "percent_on_the_guest": 1}}}}, "HSE06": {"moments_and_shares": "Hirshfeld's and Voronoi's, in our DFT code", "by_charge": {"+4": {"nearest_atoms_Å": {"O": [1.92, 1.96, 1.98, 1.99, 1.99, 2.0]}, "largest_move_of_a_host_atom_Å": 0.27, "the_cell's_moment_μB": 0, "highest_filled_orbital": {"eV": -0.17, "percent_on_the_guest": 2}, "lowest_empty_orbital": {"eV": 3.54, "percent_on_the_guest": 43}}, "+3": {"nearest_atoms_Å": {"O": [1.96, 2.0, 2.0, 2.03, 2.19, 2.25]}, "largest_move_of_a_host_atom_Å": 0.21, "the_cell's_moment_μB": 1, "moment_on_the_guest_μB": 0.58, "highest_filled_orbital": {"eV": 0.89, "percent_on_the_guest": 37}, "lowest_empty_orbital": {"eV": 3.48, "percent_on_the_guest": 52}}, "+2": {"nearest_atoms_Å": {"O": [2.1, 2.13, 2.14, 2.15, 2.21, 2.26]}, "largest_move_of_a_host_atom_Å": 0.17, "the_cell's_moment_μB": 2, "moment_on_the_guest_μB": 1.3, "highest_filled_orbital": {"eV": 1.08, "percent_on_the_guest": 41}, "lowest_empty_orbital": {"eV": 3.98, "percent_on_the_guest": 56}}, "+1": {"nearest_atoms_Å": {"O": [2.04, 2.17, 2.22, 2.29, 2.29]}, "largest_move_of_a_host_atom_Å": 0.29, "the_cell's_moment_μB": 1, "moment_on_the_guest_μB": 0.74, "highest_filled_orbital": {"eV": 1.55, "percent_on_the_guest": 56}, "lowest_empty_orbital": {"eV": 4.49, "percent_on_the_guest": 48}}, "0": {"nearest_atoms_Å": {"O": [1.98, 2.03, 2.37], "Ta": [2.66]}, "largest_move_of_a_host_atom_Å": 0.51, "the_cell's_moment_μB": 0, "highest_filled_orbital": {"eV": 1.93, "percent_on_the_guest": 58}, "lowest_empty_orbital": {"eV": 4.89, "percent_on_the_guest": 0}}}}, "DD-RSH-CAM": {"moments_and_shares": "Hirshfeld's and Voronoi's, in our DFT code", "by_charge": {"+4": {"nearest_atoms_Å": {"O": [1.9, 1.94, 1.97, 1.98, 1.98, 1.99]}, "largest_move_of_a_host_atom_Å": 0.27, "the_cell's_moment_μB": 0, "highest_filled_orbital": {"eV": -0.18, "percent_on_the_guest": 1}, "lowest_empty_orbital": {"eV": 4.69, "percent_on_the_guest": 42}}, "+3": {"nearest_atoms_Å": {"O": [1.94, 1.99, 2.0, 2.0, 2.19, 2.22]}, "largest_move_of_a_host_atom_Å": 0.21, "the_cell's_moment_μB": 1, "moment_on_the_guest_μB": 0.64, "highest_filled_orbital": {"eV": 0.72, "percent_on_the_guest": 32}, "lowest_empty_orbital": {"eV": 4.69, "percent_on_the_guest": 43}}, "+2": {"nearest_atoms_Å": {"O": [2.09, 2.13, 2.13, 2.15, 2.19, 2.25]}, "largest_move_of_a_host_atom_Å": 0.18, "the_cell's_moment_μB": 2, "moment_on_the_guest_μB": 1.39, "highest_filled_orbital": {"eV": 0.81, "percent_on_the_guest": 34}, "lowest_empty_orbital": {"eV": 5.42, "percent_on_the_guest": 44}}, "+1": {"nearest_atoms_Å": {"O": [2.05, 2.17, 2.22, 2.3, 2.3]}, "largest_move_of_a_host_atom_Å": 0.27, "the_cell's_moment_μB": 1, "moment_on_the_guest_μB": 0.8, "highest_filled_orbital": {"eV": 1.7, "percent_on_the_guest": 57}, "lowest_empty_orbital": {"eV": 5.72, "percent_on_the_guest": 8}}, "0": {"nearest_atoms_Å": {"O": [1.98, 2.03, 2.4], "Ta": [2.67]}, "largest_move_of_a_host_atom_Å": 0.47, "the_cell's_moment_μB": 0, "highest_filled_orbital": {"eV": 2.17, "percent_on_the_guest": 58}, "lowest_empty_orbital": {"eV": 5.79, "percent_on_the_guest": 0}}}}}, "structure": {"host": {"relaxed_in": "r²SCAN", "relaxed_by": "our DFT code", "cell": {"a": 12.823, "b": 4.867, "c": 5.535, "beta": 103.8}, "sites": [["Ta", "8f", 0.1403, 0.2463, 0.2657], ["O", "4e", 0, 0.1033, 0.25], ["O", "8f", 0.1103, 0.4453, 0.9752], ["O", "8f", 0.2049, 0.0705, 0.6276]], "starting_structure": "a calculated one from the Open Quantum Materials Database"}, "defect_in_r²SCAN": {"supercell_vectors_Å": [[6.411, -7.301, 0.028], [-7.755, -2.434, 5.341], [-5.068, -7.301, -5.397]], "the_16_nearest_atoms_from_the_guest_by_charge_Å": {"+4": [["O", 0.99, -1.49, -0.79], ["O", 0.29, -0.86, 1.76], ["O", -0.06, 0.64, -1.89], ["O", -0.73, 1.71, 0.74], ["O", -1.77, -0.82, -0.48], ["O", 1.84, 0.84, 0.04], ["Ta", 1.88, 0.01, -2.1], ["Ta", 1.06, -2.63, 0.84], ["Ta", 1.09, 2.68, 0.86], ["Ta", -1.98, 0.03, -2.28], ["O", -0.75, -3.13, 0.66], ["O", 1.36, 1.62, 2.7], ["O", 2.82, -1.55, 1.33], ["Ta", 0.38, 0.08, 3.48], ["O", -2.86, 1.59, -1.41], ["Ta", -2.54, 2.45, 0.55]], "+3": [["O", 1.03, -1.48, -0.82], ["O", -0.7, 1.73, 0.71], ["O", 0.34, -0.89, 1.76], ["O", -0.03, 0.65, -1.94], ["O", -1.87, -0.93, -0.62], ["O", 2.07, 0.9, -0.04], ["Ta", 1.9, 0.02, -2.1], ["Ta", 1.1, -2.61, 0.78], ["Ta", 1.16, 2.6, 0.77], ["Ta", -1.92, 0.01, -2.29], ["O", -0.71, -3.14, 0.61], ["O", 1.42, 1.58, 2.64], ["Ta", 0.42, 0.07, 3.45], ["O", 2.87, -1.55, 1.28], ["Ta", -2.51, 2.44, 0.51], ["O", -2.82, 1.58, -1.46]], "+2, not settled": [["O", -0.68, 1.85, 0.69], ["O", 0.42, -0.98, 1.83], ["O", -1.83, -0.92, -0.65], ["O", 1.16, -1.55, -0.93], ["O", 0.01, 0.69, -2.12], ["O", 2.08, 0.88, -0.06], ["Ta", 1.9, 0.01, -2.12], ["Ta", 1.14, -2.55, 0.7], ["Ta", 1.18, 2.58, 0.72], ["Ta", -1.83, 0.05, -2.31], ["O", -0.67, -3.13, 0.56], ["O", 1.46, 1.59, 2.61], ["Ta", 0.45, 0.06, 3.42], ["O", -2.44, -1.46, 2.03], ["O", -2.77, 1.59, -1.48], ["O", 2.92, -1.54, 1.24]], "+1": [["O", -0.58, 1.83, 0.67], ["O", 0.55, -1.09, 1.78], ["O", 1.25, -1.58, -0.94], ["O", -1.77, -1.16, -0.83], ["O", 0.14, 0.61, -2.21], ["O", 2.44, 0.82, -0.2], ["Ta", 1.32, 2.33, 0.61], ["Ta", -1.69, -0.09, -2.37], ["Ta", 2.0, -0.08, -2.13], ["Ta", 1.25, -2.63, 0.64], ["O", 1.62, 1.43, 2.52], ["O", -0.54, -3.26, 0.48], ["O", -2.3, -1.58, 1.92], ["Ta", -2.4, 2.35, 0.41], ["O", -2.65, 1.46, -1.56], ["Ta", 0.57, -0.06, 3.36]], "0": [["O", 0.25, 1.85, 0.67], ["O", -0.94, -1.45, -1.05], ["O", 1.29, -1.21, 1.53], ["Ta", -0.92, -0.19, -2.48], ["Ta", -1.61, 2.12, 0.19], ["O", 0.91, 0.48, -2.56], ["O", 1.95, -1.73, -1.15], ["O", -2.68, 0.61, 0.98], ["O", -1.62, -1.76, 1.78], ["O", -2.0, 1.33, -1.78], ["O", -0.48, 0.43, 3.01], ["O", 3.01, 0.61, -0.36], ["Ta", 2.1, 2.23, 0.42], ["Ta", -1.61, -2.8, 0.25], ["Ta", 1.32, -0.25, 3.13], ["Ta", 1.98, -2.75, 0.4]]}}}, "notes": {"on all the methods": ["Charges from +4 to 0 were calculated, in a supercell of 70 atoms whose images lie 9.7 Å apart. There, at one mean-value k-point, away from Γ, VASP relaxed 91 defect structures with PBEsol, and then, with r²SCAN, the best at each charge that the defect held. A relaxation stops, often at its first step in the second functional, once it is predicted to gain under 4 meV more in the first or 8 meV in the second (16 after its first step), and that gain is counted. One that runs out of steps may have up to 50 meV left. The size correction (after Kumagai and Oba) uses a static permittivity of 20 to 47 by axis. Of the structures in PBEsol, 52 began from random places, at charges of +4, +3, +2, +1 and 0. Where PBEsol left other forms near the best there, the lowest few were relaxed in r²SCAN too. Last, seven in PBEsol began from the best structure of a nearby charge. That stage found no clearly lower state that is counted.", "No charge more positive than +4 was calculated, though it may reach one, so a level may be missing, and the formation energy too high.", "Only its likeliest places and some random ones were calculated, so a lower one may have been missed.", "A guest that takes a host atom's site, and leaves that atom between the others, can count as this defect too, but the search often misses such forms. The values aren't compared with those of the two as separate defects, which may cost less.", "Only the nearest neighbours are listed, so longer bonds may be left out.", "Every value leaves out spin–orbit coupling, which in r²SCAN narrows the host's gap by 0.03 eV (1%).", "The host was relaxed with its symmetry kept. On a coarser k-mesh that both codes took, VASP's gap with the supercell's PAW files differs from our DFT code's in HSE06 by −0.093 eV (−2.0%), and in DD-RSH-CAM by −0.162 eV (−2.9%). The conduction-band bottom is set by our DFT code's gap, so depths below it from VASP's cells would change by as much against VASP's own.", "DD-RSH-CAM's share of exact exchange comes from the electronic permittivity in r²SCAN, and wasn't made self-consistent. Fitted to the screening in the random-phase approximation on r²SCAN's bands, its inverse range is 1.43 Å⁻¹.", "The search can still miss a lower structure. In 91 settled defects of a random sample, twelve further random starting structures at each charge that they held lowered the least energy at some Fermi level by over 0.1 eV in 11, in r²SCAN's first supercell. The median of those falls was 0.4 eV (17% of the gap), and the largest 1.9 eV. Counting unstable charges too, 27 of 424 states fell by over 0.1 eV. This record's values include no such further random structures.", "To scale any error here, 0.1 eV is 2.1% of this crystal's gap in HSE06. The tests and other runs of ours that the methods' notes cite mostly used earlier builds of the programs."], "on r²SCAN": ["Aligned by the mean electrostatic potential, HSE06's valence-band top lies 0.72 eV below r²SCAN's, and its conduction-band bottom 0.39 eV above r²SCAN's, whose gap is 3.63 eV with the supercell's settings. Unless it is said below, a deep level stays put while those edges move, so its depth changes by that edge's shift.", "With r²SCAN, VASP also relaxed the states that are stable or nearly so in a larger supercell, of 168 atoms whose images lie 12.8 Å apart, and corrected them likewise. That changed their energies by +0.23 eV at +4, +0.09 eV at +3, +0.02 eV at +2, −0.04 eV at +1 and −0.01 eV at 0. The results include those changes, while the structures and the relaxation that follows a capture are the first cell's. Any other charge takes the change of the nearest one that was repeated. Counting from the valence-band top, the first cell alone gave (+4/+3) at 2.02 eV; (+3/+2) at 2.21 eV; (+2/+1) at 2.72 eV; (+1/0) at 2.80 eV. A still larger cell might move (+4/+3) by up to as much again, either way.", "At a charge of +2, with two unpaired electrons and 63% of the atoms' spin on one Pd, it has 6 O at 2.09 to 2.26 Å. At a charge of +1, with one unpaired electron and 67% of the atoms' spin on one Pd, it has 5 O at 2.03 to 2.30 Å. At a charge of +3, with one unpaired electron and 58% of the atoms' spin on one Pd, it has 6 O at 1.99 to 2.26 Å. At a charge of +4, it has 6 O at 1.95 to 2.03 Å. At a charge of 0, it has 3 O at 1.99 to 2.34 Å.", "At a charge of +3 the defect can capture an electron from the conduction-band bottom, which frees 2.60 eV. The atoms then move, by 2.3 amu^½ Å in mass-weighted distance, and give 1.11 eV to phonons, so the emission peaks at 1.49 eV. Of that relaxation, 0.26 eV is the correction for the cell's size, mostly for the ions' polarisation beyond it. The motion and its forces are only those within the cell. By the forces that set off that motion, the phonons' mean energy is 67 meV, and so the Huang–Rhys factor is 17. That makes the band 0.64 eV wide at half its height in the cold, and 0.69 eV at 300 K. The two states' parabolas cross 0.50 eV up, which is the classical barrier to capture without light. Any error in HSE06's gap passes into these energies. Stiff modes rule the phonons' mean energy, so the Huang–Rhys factor is a lower bound. This isn't the light of a transition within Pd's own d or f shells, which wasn't calculated. In our tests of an earlier version of this method in GaN, emission peaks were 0.15 to 0.9 eV too low, or 4 to 26% of its gap.", "Where Pd has a partly filled d or f shell, its levels are less sure, since r²SCAN misplaces such a shell. The spin isn't settled, since in the first supercell, with no unpaired electrons the charge of +2 lies only about 0.04 eV higher than with two. No run was made at a negative charge, since the search stops where PBEsol shows no level of the defect's own for more electrons, so such a state isn't ruled out.", "With the Fermi level less than 1.70 eV above the valence-band top its energy is below zero, so it would form until it had pushed the Fermi level back.", "The size correction reaches 1.8 eV in the first supercell, so the energy at a charge of +4 is less sure. The charge +1 is stable by only 0.09 eV, which is within this method's error, so it may not be stable at all. In such a compound of Ta, HSE06's gap may be too wide as well as too narrow, and the levels' depths err with it. The edges' error also passes into the formation energies of charged states, and of those with a shallow or localised carrier.", "The chemical potentials rest on energies at 0 K in r²SCAN, by our DFT code, of the elements, the host and any competing phases, each relaxed within its symmetry and searched for lower magnetic states in small cells. Those phases were picked from lists of known and predicted crystals by earlier calculations and learned potentials' estimates, so one may have been missed. Unmeasured cells that seem to be only the host with a little of the guest weren't counted."], "on HSE06": ["Our DFT code then relaxed the perfect cell and six of the defect's structures in HSE06, on the same lattice. The perfect cell's atoms moved by up to 0.04 Å, which gained 0.10 eV, and the defect's structures were given the same moves beforehand. The valence-band top and the gap of 4.75 eV are HSE06's by our DFT code for the crystal's own cell, whose atoms were relaxed likewise, but on a k-mesh and with its symmetry kept. That widened the gap by 0.01 eV.", "At each structure's end our DFT code searched for a lower electronic state, with the net spin free. The atoms were held in that search, so it can miss a state that is lower only once they have moved. For the states that count it found none more than 0.03 eV lower.", "With r²SCAN, VASP also relaxed the states that are stable or nearly so in a larger supercell, of 168 atoms whose images lie 12.8 Å apart, and corrected them likewise. That changed their energies by +0.23 eV at +4, +0.09 eV at +3, +0.02 eV at +2, −0.04 eV at +1 and −0.01 eV at 0. HSE06 wasn't run in that cell, and its energies at those charges are given the same changes. A still larger cell might move a level by up to as much again, either way. Any other charge takes the change of the nearest one that was repeated.", "As the Fermi level rises through the gap, the defect's charge goes from +4 to +3, then +2, then +1, then 0. (+4/+3) lies 1.79 eV above the valence-band top and 2.96 eV below the conduction-band bottom. (+3/+2) lies 2.04 eV above the valence-band top and 2.71 eV below the conduction-band bottom. (+2/+1) lies 2.64 eV above the valence-band top and 2.11 eV below the conduction-band bottom. (+1/0) lies 3.00 eV above the valence-band top and 1.75 eV below the conduction-band bottom. No negative state was found to be stable in the gap.", "Counting from the valence-band top, the study from r²SCAN's energies, in HSE06's gap of 4.74 eV on r²SCAN's structure, has (+4/+3) at 1.89 eV; (+3/+2) at 2.14 eV; (+2/+1) at 2.66 eV; (+1/0) at 2.84 eV.", "At a charge of +2, with two unpaired electrons and 65% of the atoms' spin on one Pd, it has 6 O at 2.10 to 2.26 Å. At a charge of +3, with one unpaired electron and 58% of the atoms' spin on one Pd, it has 6 O at 1.96 to 2.25 Å. At a charge of +1, with one unpaired electron and 70% of the atoms' spin on one Pd, it has 5 O at 2.04 to 2.29 Å. At a charge of +4, it has 6 O at 1.92 to 2.00 Å. At a charge of 0, it has 3 O at 1.98 to 2.37 Å.", "The defect's own relaxation in HSE06 gained 0.06 eV at +4, 0.04 eV at +3, 0.02 eV at +2, 0.02 eV at +1 and 0.03 eV at 0.", "At a charge of +1 the defect can capture a hole from the valence-band top, which frees 2.64 eV. The atoms then move, by 3.7 amu^½ Å in mass-weighted distance, and give 1.42 eV to phonons, so the emission peaks at 1.22 eV. Of that relaxation, 0.39 eV is the correction for the cell's size, mostly for the ions' polarisation beyond it. The motion and its forces are only those within the cell. By the forces that set off that motion, the phonons' mean energy is 50 meV, and so the Huang–Rhys factor is 28. That makes the band 0.63 eV wide at half its height in the cold, and 0.73 eV at 300 K. The two states' parabolas cross 0.26 eV up, which is the classical barrier to capture without light. Any error in HSE06's gap passes into these energies. Stiff modes rule the phonons' mean energy, so the Huang–Rhys factor is a lower bound. This isn't the light of a transition within Pd's own d or f shells, which wasn't calculated. This hybrid's light, as it's calculated here, wasn't checked against measurement.", "Where Pd has a partly filled d or f shell, its levels are less sure, since its starting structures and spins come from semilocal functionals, and a hybrid too can misplace such a shell. No run was made at a negative charge, since the search stops where PBEsol shows no level of the defect's own for more electrons, so such a state isn't ruled out.", "In such a compound of Ta, HSE06's gap may be too wide as well as too narrow, and the levels' depths err with it."], "on DD-RSH-CAM": ["Our DFT code then relaxed the perfect cell and six of the defect's structures in DD-RSH-CAM, on the same lattice. The perfect cell's atoms moved by up to 0.07 Å, which gained 0.39 eV, and the defect's structures were given the same moves beforehand. The valence-band top and the gap of 5.64 eV are DD-RSH-CAM's by our DFT code for the crystal's own cell, whose atoms were relaxed likewise, but on a k-mesh and with its symmetry kept. That widened the gap by 0.02 eV. DD-RSH-CAM's share of exact exchange falls from 100% at short range to 19% at long range, which is the inverse of the crystal's electronic permittivity, and is half way between at 0.3 Å. Where a band edge is made of d levels whose shell isn't full, DD-RSH-CAM's gap can be far too wide: by 1 to 3 eV in the monoxides from MnO to NiO (Liu et al., 2020, J. Phys.: Condens. Matter 32, 015502). In our tests it is 0.7 eV too wide in TiO₂, whose shell is empty, and in LiCoO₂, whose cobalt has no moment, it is 6.5 eV where HSE06 gives 4.2.", "At each structure's end our DFT code searched for a lower electronic state, with the net spin free. The atoms were held in that search, so it can miss a state that is lower only once they have moved. For the states that count it found none more than 0.03 eV lower.", "With r²SCAN, VASP also relaxed the states that are stable or nearly so in a larger supercell, of 168 atoms whose images lie 12.8 Å apart, and corrected them likewise. That changed their energies by +0.23 eV at +4, +0.09 eV at +3, +0.02 eV at +2, −0.04 eV at +1 and −0.01 eV at 0. DD-RSH-CAM wasn't run in that cell, and its energies at those charges are given the same changes. A still larger cell might move a level by up to as much again, either way. Any other charge takes the change of the nearest one that was repeated.", "As the Fermi level rises through the gap, the defect's charge goes from +4 to +3, then +2, then +1, then 0. (+4/+3) lies 2.18 eV above the valence-band top and 3.46 eV below the conduction-band bottom. (+3/+2) lies 2.34 eV above the valence-band top and 3.30 eV below the conduction-band bottom. (+2/+1) lies 3.39 eV above the valence-band top and 2.26 eV below the conduction-band bottom. (+1/0) lies 3.88 eV above the valence-band top and 1.76 eV below the conduction-band bottom. No negative state was found to be stable in the gap.", "Counting from the valence-band top, the study from r²SCAN's energies, in HSE06's gap of 4.7 eV, has (+4/+3) at 1.89 eV; (+3/+2) at 2.14 eV; (+2/+1) at 2.66 eV; (+1/0) at 2.84 eV. That puts (+4/+3) 2.85 eV, (+3/+2) 2.60 eV, (+2/+1) 2.08 eV and (+1/0) 1.90 eV below HSE06's conduction-band bottom.", "At a charge of +2, with two unpaired electrons and 68% of the atoms' spin on one Pd, it has 6 O at 2.09 to 2.25 Å. At a charge of +3, with one unpaired electron and 61% of the atoms' spin on one Pd, it has 6 O at 1.94 to 2.22 Å. At a charge of +1, with one unpaired electron and 73% of the atoms' spin on one Pd, it has 5 O at 2.05 to 2.30 Å. At a charge of +4, it has 6 O at 1.90 to 1.99 Å. At a charge of 0, it has 3 O at 1.98 to 2.40 Å.", "The defect's own relaxation in DD-RSH-CAM gained 0.18 eV at +4, 0.12 eV at +3, 0.07 eV at +2, 0.06 eV at +1 and 0.08 eV at 0.", "At a charge of +3 the defect can capture an electron from the conduction-band bottom, which frees 3.30 eV. The atoms then move, by 2.4 amu^½ Å in mass-weighted distance, and give 1.48 eV to phonons, so the emission peaks at 1.82 eV. Of that relaxation, 0.29 eV is the correction for the cell's size, mostly for the ions' polarisation beyond it. The motion and its forces are only those within the cell. By the forces that set off that motion, the phonons' mean energy is 77 meV, and so the Huang–Rhys factor is 19. That makes the band 0.79 eV wide at half its height in the cold, and 0.84 eV at 300 K. The two states' parabolas cross 0.56 eV up, which is the classical barrier to capture without light. Any error in DD-RSH-CAM's gap passes into these energies. Stiff modes rule the phonons' mean energy, so the Huang–Rhys factor is a lower bound. This isn't the light of a transition within Pd's own d or f shells, which wasn't calculated. This hybrid's light, as it's calculated here, wasn't checked against measurement.", "Where Pd has a partly filled d or f shell, its levels are less sure, since its starting structures and spins come from semilocal functionals, and a hybrid too can misplace such a shell. No run was made at a negative charge, since the search stops where PBEsol shows no level of the defect's own for more electrons, so such a state isn't ruled out.", "The charge +3 is stable by only 0.08 eV, which is within this method's error, so it may not be stable at all."]}, "run_times": ["HSE06 single point, with a search for lower states, in our DFT code, 2 runs (70 to 71 atoms): 444 to 472 s each on 8 vCPUs (AMD EPYC).", "HSE06 relaxation, with a search for lower states, in our DFT code (70 atoms): 16 s on one H200.", "HSE06 band edges of the host in our DFT code (14 atoms): 24 s on 16 vCPUs (AMD EPYC).", "HSE06 relaxation of the host's own cell in our DFT code (14 atoms): 191 s on 8 vCPUs (Intel Xeon).", "HSE06 band edges of the host in our DFT code (14 atoms): 157 s on 8 vCPUs (Intel Xeon).", "HSE06 relaxation, with a search for lower states, in our DFT code, 6 runs (71 atoms): 824 to 1,814 s each on 8 vCPUs (Intel Xeon).", "DD-RSH-CAM single point, with a search for lower states, in our DFT code, 2 runs (70 to 71 atoms): 620 to 728 s each on 8 vCPUs (AMD EPYC).", "DD-RSH-CAM relaxation, with a search for lower states, in our DFT code, 7 runs (70 to 71 atoms): 625 to 3,021 s each on 8 vCPUs (AMD EPYC, Intel Xeon).", "DD-RSH-CAM band edges of the host in our DFT code (14 atoms): 86 s on 16 vCPUs (AMD EPYC).", "DD-RSH-CAM relaxation of the host's own cell in our DFT code (14 atoms): 487 s on 8 vCPUs (Intel Xeon).", "DD-RSH-CAM band edges of the host in our DFT code (14 atoms): 159 s on 8 vCPUs (AMD EPYC).", "HSE06 single point of a reference in our DFT code (1 atoms): 21 s on 8 vCPUs (AMD EPYC).", "r²SCAN single point, with a search for lower states, in our DFT code, 6 runs (70 to 71 atoms): 41 to 331 s each on 8 vCPUs (AMD EPYC, Intel Xeon).", "r²SCAN single point of a reference in our DFT code (1 atoms): 3 s on 8 vCPUs (AMD EPYC).", "G₀W₀ of the host in our DFT code (14 atoms): 18 s on 16 vCPUs (AMD EPYC).", "G₀W₀ of a doped supercell in our DFT code, 2 runs (71 atoms): 82 to 83 s each on 16 vCPUs (AMD EPYC)."]}